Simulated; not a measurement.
{"material": "amorphous Hf₀.₆Zr₀.₄O₂ on Ge", "family": "amorphous insulators on silicon, germanium and other cubic channels", "design": {"channel": "Ge", "host": "Hf", "guest": "Zr", "share": 0.4, "nitrogen": 0}, "what": "one periodic stack of amorphous Hf₀.₆Zr₀.₄O₂ and Ge(001), with two interfaces", "formula": "Hf24Zr16Ge88O96", "method": "A stack is periodic, with two abrupt interfaces on Ge(001), and has no native oxide, interlayer, hydrogen or fixed charge. The insulator has just enough extra anions to take the electrons of the faces' cut bonds. The insulator was melted and quenched between the faces by the learned potential PET-MAD, with every mass set to 25 u, under restraints that keep the channel whole, its back bonds free of anions, the anions apart and the film unpolarised. Then r²SCAN relaxed it for up to about eight steps at one k-point, with the channel's inner planes held, and lined up the two sides by the potentials at their atoms. The insulator's edges are medians over 6 cells of the glass alone, which PET-MAD quenched and r²SCAN relaxed. They are from PBE0 with 1/ε∞ of exact exchange, in one snapshot of PET-MAD's zero-point and 300 K vibrations. The channel's edges are HSE06's at r²SCAN's lattice, with the valence edge raised as spin–orbit coupling raises r²SCAN's. The code is our DFT code, but for the channel's lattice and spin–orbit shift and the glass's ε∞, which are VASP's.", "check_against_measurements": {"summary": "This method failed its check, against internal photoemission from one group on 12 channels and photoemission from seven groups on silicon. Between channels, a change in the insulator's conduction edge over the channel's valence edge was 0.68 eV off (root mean square), where 0.5 was allowed and predicting no change gives 0.70. A change of insulator was 0.69 eV off for electrons, against 0.64, and 0.87 for holes, against 0.92. Without silica, both were about twice as far off as predicting no change. Against internal photoemission, the conduction edges of insulators other than silica lay 0.5 eV too low on silicon, on average, and 0.5 eV too high on germanium. Barriers for holes were 0.7 eV too high on average, and Al₂O₃'s and HfO₂'s on silicon 0.9 to 2.3 eV too high. Nine of the alloy channels weren't compared, SiGe among them. The channel's gap, which the barrier for electrons subtracts, is unchecked, as are the density, the permittivity and the bonds.", "properties": {}}, "caveats": ["The potential feels no long-range field, and it sets where the ions near the interface end up, and so the interface's dipole. Melting eight pairs again in r²SCAN moved their mean barriers by up to 0.7 eV, and the standard errors leave that out.", "A stack has a gap if r²SCAN gives it over 0.3 eV at its one k-point. The others are averaged in, and the mean is unsound if they are the majority.", "By our own rule, a cell is partly crystallised if its cations' strongest Bragg peak is over half a perfect crystal's. Glassy ones have 0.15 to 0.4 of it, and some lie between.", "The hybrid's gaps of these glasses can miss those of real films by about 2 eV either way. Silica's is 9.9 eV against a measured 8.9 (Afanas'ev and Stesmans, 2000)."], "against_photoemission": "This very pair wasn't compared. In the check's HfO₂ on Ge, the insulator's conduction edge over the channel's valence edge is 0.52 eV above one group's measured value, and the barrier for holes is within 0.1 eV of what follows from that group's gap of the insulator. This design may miss by another amount.", "this_stack": {"electron_barrier_ev": 2.057, "hole_barrier_ev": 3.122, "r2scan_gap_at_one_k_point_ev": 0.831}, "mean_of_all_stacks": {"electron_barrier_ev": 2.346, "hole_barrier_ev": 2.833, "percent_with_a_gap": 100.0}, "partly_crystallised": false, "strongest_bragg_peak_of_the_cations": 0.272, "mean_atom_of_the_channel_faces": {"bonds_to_insulator_anions": 2.125, "bonds_to_insulator_cations": 0.0, "bonds_along_the_face": 0.0, "share_with_under_four_bonds": 0.0}, "largest_force_left_ev_angstrom": 0.13, "quench_ps": 13.8, "structure_from_learned_potential": {"lattice_angstrom": [[11.361, 0.0, 0.0], [0.0, 11.361, 0.0], [0.0, 0.0, 29.944]], "sites_fractional": [["Ge", 0.0398, 0.0255, 0.4751], ["Ge", 0.2596, 0.2541, 0.4749], ["Ge", 0.0229, 0.5165, 0.4707], ["Ge", 0.2345, 0.7216, 0.4636], ["Ge", 0.527, 0.0221, 0.4815], ["Ge", 0.7324, 0.2396, 0.476], ["Ge", 0.487, 0.4832, 0.4745], ["Ge", 0.7583, 0.7641, 0.4834], ["Ge", 0.1299, 0.3704, 0.4262], ["Ge", 0.3843, 0.1239, 0.4299], ["Ge", 0.121, 0.873, 0.425], ["Ge", 0.3812, 0.6155, 0.4226], ["Ge", 0.626, 0.3735, 0.4268], ["Ge", 0.8797, 0.1268, 0.4318], ["Ge", 0.6298, 0.8785, 0.4321], ["Ge", 0.866, 0.6256, 0.4309], ["Ge", 0.9984, 0.2494, 0.3809], ["Ge", 0.2543, 0.0004, 0.3814], ["Ge", 0.9921, 0.7474, 0.3805], ["Ge", 0.25, 0.4957, 0.3779], ["Ge", 0.5004, 0.2494, 0.38], ["Ge", 0.7536, 0.0007, 0.3824], ["Ge", 0.505, 0.7547, 0.3816], ["Ge", 0.7504, 0.4997, 0.3809], ["Ge", 0.125, 0.125, 0.332], ["Ge", 0.375, 0.375, 0.332], ["Ge", 0.125, 0.625, 0.332], ["Ge", 0.375, 0.875, 0.332], ["Ge", 0.625, 0.125, 0.332], ["Ge", 0.875, 0.375, 0.332], ["Ge", 0.625, 0.625, 0.332], ["Ge", 0.875, 0.875, 0.332], ["Ge", 0.0, 0.0, 0.2846], ["Ge", 0.25, 0.25, 0.2846], ["Ge", 0.0, 0.5, 0.2846], ["Ge", 0.25, 0.75, 0.2846], ["Ge", 0.5, 0.0, 0.2846], ["Ge", 0.75, 0.25, 0.2846], ["Ge", 0.5, 0.5, 0.2846], ["Ge", 0.75, 0.75, 0.2846], ["Ge", 0.125, 0.375, 0.2371], ["Ge", 0.375, 0.125, 0.2371], ["Ge", 0.125, 0.875, 0.2371], ["Ge", 0.375, 0.625, 0.2371], ["Ge", 0.625, 0.375, 0.2371], ["Ge", 0.875, 0.125, 0.2371], ["Ge", 0.625, 0.875, 0.2371], ["Ge", 0.875, 0.625, 0.2371], ["Ge", 0.0, 0.25, 0.1897], ["Ge", 0.25, 0.0, 0.1897], ["Ge", 0.0, 0.75, 0.1897], ["Ge", 0.25, 0.5, 0.1897], ["Ge", 0.5, 0.25, 0.1897], ["Ge", 0.75, 0.0, 0.1897], ["Ge", 0.5, 0.75, 0.1897], ["Ge", 0.75, 0.5, 0.1897], ["Ge", 0.125, 0.125, 0.1423], ["Ge", 0.375, 0.375, 0.1423], ["Ge", 0.125, 0.625, 0.1423], ["Ge", 0.375, 0.875, 0.1423], ["Ge", 0.625, 0.125, 0.1423], ["Ge", 0.875, 0.375, 0.1423], ["Ge", 0.625, 0.625, 0.1423], ["Ge", 0.875, 0.875, 0.1423], ["Ge", 0.0068, 0.9899, 0.0948], ["Ge", 0.2493, 0.2554, 0.0933], ["Ge", 0.9931, 0.5083, 0.0924], ["Ge", 0.2538, 0.7499, 0.0925], ["Ge", 0.4998, 0.0046, 0.0903], ["Ge", 0.7478, 0.2526, 0.0921], ["Ge", 0.5038, 0.4982, 0.0945], ["Ge", 0.7513, 0.7506, 0.0953], ["Ge", 0.1313, 0.3913, 0.0469], ["Ge", 0.3745, 0.1395, 0.0414], ["Ge", 0.1213, 0.8595, 0.0412], ["Ge", 0.3923, 0.6325, 0.0476], ["Ge", 0.6213, 0.3811, 0.0413], ["Ge", 0.8885, 0.1255, 0.0523], ["Ge", 0.6389, 0.88, 0.0463], ["Ge", 0.8857, 0.6521, 0.0428], ["Ge", 0.0112, 0.2502, 0.0055], ["Ge", 0.2141, 0.0303, 0.0012], ["Ge", 0.0754, 0.6966, 0.9781], ["Ge", 0.2748, 0.5061, 0.0004], ["Ge", 0.4734, 0.2904, 0.9867], ["Ge", 0.7862, 0.9936, 0.0023], ["Ge", 0.5179, 0.7566, 0.9973], ["Ge", 0.7249, 0.5454, 0.0011], ["Zr", 0.4866, 0.0759, 0.5974], ["Zr", 0.3828, 0.3918, 0.5616], ["Hf", 0.645, 0.1177, 0.9114], ["O", 0.2175, 0.7429, 0.8102], ["Zr", 0.152, 0.1369, 0.5642], ["O", 0.4027, 0.0476, 0.6569], ["O", 0.0375, 0.0012, 0.5354], ["O", 0.7091, 0.7438, 0.7294], ["O", 0.6042, 0.3243, 0.7735], ["O", 0.7631, 0.4923, 0.9462], ["O", 0.5981, 0.4765, 0.8632], ["O", 0.0868, 0.7885, 0.7374], ["O", 0.0175, 0.2385, 0.544], ["Hf", 0.9423, 0.4797, 0.8197], ["Hf", 0.3021, 0.5954, 0.6454], ["Hf", 0.8421, 0.0152, 0.6323], ["Zr", 0.9399, 0.449, 0.9227], ["O", 0.9364, 0.0894, 0.7938], ["O", 0.5173, 0.8816, 0.6141], ["O", 0.1878, 0.4621, 0.7912], ["Zr", 0.0586, 0.932, 0.7823], ["O", 0.2657, 0.7296, 0.6953], ["Zr", 0.582, 0.5081, 0.6549], ["O", 0.0488, 0.774, 0.926], ["Zr", 0.2284, 0.4143, 0.861], ["O", 0.7057, 0.2329, 0.8634], ["O", 0.1648, 0.1177, 0.485], ["O", 0.5956, 0.0794, 0.7294], ["Hf", 0.6309, 0.8498, 0.8525], ["O", 0.8361, 0.527, 0.7011], ["O", 0.9793, 0.4694, 0.6089], ["O", 0.4737, 0.6559, 0.6736], ["O", 0.7368, 0.4163, 0.6231], ["O", 0.6336, 0.1317, 0.4969], ["Hf", 0.1411, 0.7084, 0.8706], ["Zr", 0.8636, 0.5808, 0.638], ["Zr", 0.7483, 0.4135, 0.746], ["O", 0.4613, 0.2435, 0.5825], ["O", 0.2894, 0.0171, 0.5726], ["O", 0.9265, 0.3061, 0.9616], ["O", 0.0682, 0.5384, 0.8695], ["O", 0.2549, 0.2673, 0.5369], ["Hf", 0.3778, 0.9311, 0.9073], ["O", 0.5735, 0.7172, 0.8061], ["O", 0.383, 0.6319, 0.772], ["O", 0.019, 0.5997, 0.7748], ["O", 0.5399, 0.7159, 0.886], ["O", 0.6612, 0.9351, 0.7936], ["Zr", 0.3934, 0.8601, 0.6668], ["O", 0.1355, 0.7801, 0.5582], ["O", 0.9924, 0.5667, 0.9663], ["O", 0.8024, 0.5491, 0.7849], ["O", 0.931, 0.717, 0.6771], ["Hf", 0.4014, 0.703, 0.8367], ["Zr", 0.9024, 0.336, 0.5687], ["O", 0.9464, 0.3332, 0.8668], ["O", 0.5046, 0.5014, 0.5329], ["O", 0.0197, 0.8389, 0.845], ["O", 0.776, 0.3176, 0.5235], ["O", 0.8748, 0.9165, 0.9632], ["O", 0.6546, 0.1021, 0.6225], ["O", 0.3724, 0.4066, 0.9708], ["O", 0.3568, 0.0801, 0.7473], ["O", 0.5581, 0.9715, 0.8974], ["Zr", 0.6696, 0.8052, 0.5982], ["O", 0.493, 0.1361, 0.8156], ["O", 0.9255, 0.6853, 0.5827], ["O", 0.4367, 0.8533, 0.9639], ["O", 0.6916, 0.6423, 0.6266], ["O", 0.844, 0.0599, 0.699], ["Zr", 0.7345, 0.9271, 0.728], ["Zr", 0.7183, 0.2535, 0.6499], ["O", 0.7873, 0.0214, 0.8763], ["O", 0.1271, 0.6537, 0.634], ["O", 0.6802, 0.7442, 0.534], ["Hf", 0.4938, 0.986, 0.7764], ["O", 0.2233, 0.93, 0.6643], ["O", 0.2429, 0.5105, 0.582], ["O", 0.7131, 0.0997, 0.9693], ["O", 0.7713, 0.7753, 0.8834], ["O", 0.6217, 0.648, 0.9692], ["O", 0.1679, 0.2405, 0.8389], ["Hf", 0.2013, 0.6426, 0.7557], ["O", 0.4313, 0.4719, 0.6245], ["O", 0.3668, 0.2998, 0.7742], ["O", 0.8176, 0.2831, 0.7048], ["O", 0.1535, 0.1612, 0.6294], ["O", 0.606, 0.521, 0.7221], ["O", 0.0757, 0.0407, 0.7227], ["O", 0.8814, 0.8638, 0.758], ["Hf", 0.9498, 0.1786, 0.7354], ["O", 0.5739, 0.3217, 0.6808], ["O", 0.1364, 0.6181, 0.4946], ["Hf", 0.4836, 0.224, 0.7293], ["O", 0.4897, 0.9775, 0.536], ["O", 0.0034, 0.0837, 0.888], ["Hf", 0.882, 0.1757, 0.8494], ["O", 0.7991, 0.9201, 0.5766], ["Hf", 0.2255, 0.1055, 0.685], ["O", 0.4876, 0.8548, 0.7262], ["Hf", 0.2999, 0.8496, 0.5592], ["O", 0.24, 0.0018, 0.9439], ["Hf", 0.9624, 0.8495, 0.5598], ["Hf", 0.6822, 0.5979, 0.8972], ["O", 0.331, 0.2587, 0.6924], ["Hf", 0.159, 0.1597, 0.9052], ["O", 0.896, 0.8298, 0.4977], ["Hf", 0.0961, 0.8029, 0.6696], ["O", 0.8414, 0.5404, 0.8712], ["O", 0.1944, 0.0136, 0.8045], ["O", 0.1596, 0.3338, 0.9167], ["O", 0.3836, 0.3279, 0.8585], ["O", 0.339, 0.7499, 0.611], ["Zr", 0.5497, 0.3208, 0.8385], ["O", 0.2897, 0.7937, 0.8882], ["O", 0.2138, 0.6197, 0.9645], ["O", 0.4393, 0.889, 0.8324], ["O", 0.5231, 0.2318, 0.9346], ["O", 0.1134, 0.1476, 0.978], ["O", 0.9857, 0.4796, 0.5265], ["Zr", 0.9102, 0.8965, 0.8982], ["Hf", 0.0865, 0.591, 0.5695], ["Hf", 0.2341, 0.3637, 0.7367], ["O", 0.7333, 0.8901, 0.6587], ["O", 0.9931, 0.9176, 0.6262], ["O", 0.3153, 0.0909, 0.8789], ["Hf", 0.306, 0.1513, 0.8152], ["O", 0.1019, 0.2606, 0.7212], ["O", 0.2988, 0.5787, 0.8659], ["O", 0.2389, 0.5103, 0.7019], ["O", 0.3707, 0.38, 0.4872], ["O", 0.8666, 0.1939, 0.6148], ["Hf", 0.882, 0.6839, 0.7412], ["O", 0.3351, 0.7936, 0.4993], ["O", 0.8886, 0.3247, 0.784], ["Hf", 0.5422, 0.6799, 0.7412]]}, "structure_after_r2scan": {"lattice_angstrom": [[11.361, 0.0, 0.0], [0.0, 11.361, 0.0], [0.0, 0.0, 29.944]], "sites_fractional": [["Ge", 0.038, 0.022, 0.4756], ["Ge", 0.2577, 0.2519, 0.4762], ["Ge", 0.0205, 0.5145, 0.4706], ["Ge", 0.2333, 0.7183, 0.4649], ["Ge", 0.5297, 0.0255, 0.4804], ["Ge", 0.7345, 0.2401, 0.4724], ["Ge", 0.4829, 0.4796, 0.4752], ["Ge", 0.7536, 0.7636, 0.4816], ["Ge", 0.129, 0.3695, 0.4275], ["Ge", 0.3821, 0.125, 0.4311], ["Ge", 0.1218, 0.8711, 0.4264], ["Ge", 0.3804, 0.615, 0.4236], ["Ge", 0.6237, 0.375, 0.4263], ["Ge", 0.8822, 0.1259, 0.4314], ["Ge", 0.6285, 0.8797, 0.4314], ["Ge", 0.865, 0.6241, 0.4312], ["Ge", 0.9996, 0.2494, 0.3801], ["Ge", 0.2541, 0.0001, 0.3815], ["Ge", 0.9924, 0.7474, 0.3805], ["Ge", 0.2497, 0.4949, 0.3781], ["Ge", 0.4985, 0.2483, 0.3796], ["Ge", 0.754, 0.0011, 0.3816], ["Ge", 0.5039, 0.7539, 0.381], ["Ge", 0.7498, 0.4997, 0.3799], ["Ge", 0.125, 0.125, 0.332], ["Ge", 0.375, 0.375, 0.332], ["Ge", 0.125, 0.625, 0.332], ["Ge", 0.375, 0.875, 0.332], ["Ge", 0.625, 0.125, 0.332], ["Ge", 0.875, 0.375, 0.332], ["Ge", 0.625, 0.625, 0.332], ["Ge", 0.875, 0.875, 0.332], ["Ge", 0.0, 0.0, 0.2846], ["Ge", 0.25, 0.25, 0.2846], ["Ge", 0.0, 0.5, 0.2846], ["Ge", 0.25, 0.75, 0.2846], ["Ge", 0.5, 0.0, 0.2846], ["Ge", 0.75, 0.25, 0.2846], ["Ge", 0.5, 0.5, 0.2846], ["Ge", 0.75, 0.75, 0.2846], ["Ge", 0.125, 0.375, 0.2371], ["Ge", 0.375, 0.125, 0.2371], ["Ge", 0.125, 0.875, 0.2371], ["Ge", 0.375, 0.625, 0.2371], ["Ge", 0.625, 0.375, 0.2371], ["Ge", 0.875, 0.125, 0.2371], ["Ge", 0.625, 0.875, 0.2371], ["Ge", 0.875, 0.625, 0.2371], ["Ge", 0.0, 0.25, 0.1897], ["Ge", 0.25, 0.0, 0.1897], ["Ge", 0.0, 0.75, 0.1897], ["Ge", 0.25, 0.5, 0.1897], ["Ge", 0.5, 0.25, 0.1897], ["Ge", 0.75, 0.0, 0.1897], ["Ge", 0.5, 0.75, 0.1897], ["Ge", 0.75, 0.5, 0.1897], ["Ge", 0.125, 0.125, 0.1423], ["Ge", 0.375, 0.375, 0.1423], ["Ge", 0.125, 0.625, 0.1423], ["Ge", 0.375, 0.875, 0.1423], ["Ge", 0.625, 0.125, 0.1423], ["Ge", 0.875, 0.375, 0.1423], ["Ge", 0.625, 0.625, 0.1423], ["Ge", 0.875, 0.875, 0.1423], ["Ge", 0.0059, 0.9903, 0.0954], ["Ge", 0.2463, 0.2541, 0.0937], ["Ge", 0.9926, 0.5051, 0.0935], ["Ge", 0.248, 0.7555, 0.0932], ["Ge", 0.4967, 0.0046, 0.0913], ["Ge", 0.7447, 0.2526, 0.093], ["Ge", 0.5018, 0.4983, 0.095], ["Ge", 0.751, 0.7531, 0.094], ["Ge", 0.1197, 0.3824, 0.0467], ["Ge", 0.3648, 0.1329, 0.0416], ["Ge", 0.1077, 0.8543, 0.0405], ["Ge", 0.3808, 0.6285, 0.0499], ["Ge", 0.6109, 0.3729, 0.0415], ["Ge", 0.879, 0.1203, 0.0532], ["Ge", 0.6281, 0.8765, 0.0456], ["Ge", 0.8738, 0.6331, 0.0419], ["Ge", 0.9961, 0.2434, 0.0051], ["Ge", 0.2013, 0.0244, 0.0041], ["Ge", 0.0399, 0.6743, 0.9819], ["Ge", 0.2602, 0.5027, 0.004], ["Ge", 0.4553, 0.2848, 0.9894], ["Ge", 0.7742, 0.9907, 0.0033], ["Ge", 0.5048, 0.7472, 0.999], ["Ge", 0.7105, 0.5333, 0.0001], ["Zr", 0.47, 0.0706, 0.5974], ["Zr", 0.3813, 0.389, 0.5633], ["Hf", 0.621, 0.1063, 0.9134], ["O", 0.1901, 0.7238, 0.8128], ["Zr", 0.1472, 0.1317, 0.5641], ["O", 0.3891, 0.0401, 0.6591], ["O", 0.0353, 0.9937, 0.5361], ["O", 0.6803, 0.7361, 0.7286], ["O", 0.5889, 0.3044, 0.7743], ["O", 0.7465, 0.481, 0.945], ["O", 0.5749, 0.4606, 0.8635], ["O", 0.0772, 0.7862, 0.7383], ["O", 0.0138, 0.2329, 0.5446], ["Hf", 0.918, 0.4661, 0.8152], ["Hf", 0.29, 0.5863, 0.6465], ["Hf", 0.8227, 0.0103, 0.634], ["Zr", 0.9227, 0.4283, 0.9192], ["O", 0.9112, 0.0819, 0.7934], ["O", 0.4952, 0.8765, 0.6125], ["O", 0.1678, 0.4502, 0.7909], ["Zr", 0.0365, 0.9223, 0.7819], ["O", 0.2489, 0.7198, 0.6959], ["Zr", 0.5748, 0.5184, 0.6585], ["O", 0.0176, 0.7507, 0.9288], ["Zr", 0.2044, 0.4024, 0.8606], ["O", 0.6817, 0.2152, 0.8644], ["O", 0.1636, 0.1134, 0.4867], ["O", 0.5758, 0.0659, 0.7322], ["Hf", 0.6098, 0.8387, 0.8554], ["O", 0.7804, 0.5212, 0.6938], ["O", 0.9699, 0.4647, 0.6088], ["O", 0.4604, 0.6562, 0.675], ["O", 0.7279, 0.4155, 0.6155], ["O", 0.6354, 0.1354, 0.4943], ["Hf", 0.1168, 0.694, 0.873], ["Zr", 0.8461, 0.5747, 0.6331], ["Zr", 0.7205, 0.3926, 0.7405], ["O", 0.4664, 0.245, 0.5873], ["O", 0.2874, 0.0119, 0.5729], ["O", 0.9091, 0.287, 0.9597], ["O", 0.0438, 0.5225, 0.8671], ["O", 0.2569, 0.2597, 0.5389], ["Hf", 0.3555, 0.9181, 0.9091], ["O", 0.554, 0.7042, 0.8092], ["O", 0.3586, 0.624, 0.7752], ["O", 0.993, 0.5886, 0.7706], ["O", 0.5192, 0.7025, 0.8883], ["O", 0.6393, 0.9208, 0.7955], ["Zr", 0.3779, 0.852, 0.6679], ["O", 0.1212, 0.7747, 0.5601], ["O", 0.982, 0.5339, 0.9647], ["O", 0.7768, 0.5312, 0.7806], ["O", 0.9184, 0.6949, 0.6781], ["Hf", 0.3788, 0.6893, 0.8404], ["Zr", 0.8965, 0.3317, 0.5676], ["O", 0.9172, 0.3144, 0.8615], ["O", 0.5008, 0.4983, 0.5337], ["O", 0.9991, 0.8274, 0.848], ["O", 0.7768, 0.3178, 0.5204], ["O", 0.8585, 0.9062, 0.9654], ["O", 0.6397, 0.0932, 0.6234], ["O", 0.355, 0.4008, 0.9735], ["O", 0.3371, 0.0717, 0.7491], ["O", 0.5347, 0.9595, 0.9001], ["Zr", 0.6503, 0.8061, 0.5945], ["O", 0.4705, 0.1213, 0.8195], ["O", 0.9144, 0.6795, 0.581], ["O", 0.419, 0.8396, 0.9654], ["O", 0.675, 0.6461, 0.6235], ["O", 0.829, 0.0454, 0.7014], ["Zr", 0.714, 0.918, 0.7286], ["Zr", 0.6969, 0.2554, 0.6415], ["O", 0.7627, 0.0007, 0.8783], ["O", 0.1153, 0.6459, 0.6343], ["O", 0.671, 0.7441, 0.5315], ["Hf", 0.4726, 0.9746, 0.7789], ["O", 0.2073, 0.9212, 0.6648], ["O", 0.236, 0.5032, 0.5833], ["O", 0.7004, 0.0941, 0.9692], ["O", 0.75, 0.7583, 0.885], ["O", 0.6075, 0.6382, 0.971], ["O", 0.1453, 0.2276, 0.8394], ["Hf", 0.1785, 0.6334, 0.7562], ["O", 0.4285, 0.4709, 0.6264], ["O", 0.3542, 0.2897, 0.7747], ["O", 0.8011, 0.2703, 0.6981], ["O", 0.1426, 0.1505, 0.6299], ["O", 0.5715, 0.5123, 0.7267], ["O", 0.0576, 0.0307, 0.7238], ["O", 0.8595, 0.8436, 0.7575], ["Hf", 0.9311, 0.1731, 0.7343], ["O", 0.5747, 0.3206, 0.685], ["O", 0.1328, 0.6158, 0.4951], ["Hf", 0.4692, 0.213, 0.7287], ["O", 0.4977, 0.9854, 0.5359], ["O", 0.9821, 0.0696, 0.8899], ["Hf", 0.8577, 0.152, 0.8514], ["O", 0.7862, 0.9173, 0.5772], ["Hf", 0.2101, 0.096, 0.6863], ["O", 0.4594, 0.8459, 0.7293], ["Hf", 0.2832, 0.8414, 0.562], ["O", 0.2238, 0.9921, 0.9468], ["Hf", 0.9489, 0.8467, 0.5605], ["Hf", 0.6638, 0.5823, 0.896], ["O", 0.319, 0.2507, 0.6922], ["Hf", 0.1368, 0.1472, 0.9066], ["O", 0.8878, 0.8323, 0.4981], ["Hf", 0.0797, 0.7938, 0.6705], ["O", 0.8187, 0.5241, 0.8681], ["O", 0.1726, 0.0001, 0.8058], ["O", 0.129, 0.3238, 0.9159], ["O", 0.3594, 0.3149, 0.8592], ["O", 0.3231, 0.7407, 0.6127], ["Zr", 0.526, 0.3054, 0.8384], ["O", 0.2655, 0.781, 0.8903], ["O", 0.1904, 0.6207, 0.9728], ["O", 0.4177, 0.8749, 0.8351], ["O", 0.5016, 0.2203, 0.9378], ["O", 0.1027, 0.1422, 0.9796], ["O", 0.9831, 0.4742, 0.5262], ["Zr", 0.8883, 0.8773, 0.9004], ["Hf", 0.0794, 0.5856, 0.5699], ["Hf", 0.221, 0.354, 0.7367], ["O", 0.7125, 0.8843, 0.6589], ["O", 0.9742, 0.9077, 0.6285], ["O", 0.2903, 0.0773, 0.8798], ["Hf", 0.2834, 0.1393, 0.8163], ["O", 0.091, 0.2471, 0.7219], ["O", 0.275, 0.5651, 0.8695], ["O", 0.2259, 0.5011, 0.7029], ["O", 0.3658, 0.3782, 0.4893], ["O", 0.8502, 0.187, 0.613], ["Hf", 0.8467, 0.6669, 0.739], ["O", 0.33, 0.782, 0.5046], ["O", 0.8733, 0.3206, 0.775], ["Hf", 0.5156, 0.6714, 0.7451]]}, "definitions": "The barrier for holes is the channel's valence edge less the insulator's, and that for electrons is the insulator's conduction edge less the channel's. By our own rule, the glass's valence edge passes over one filled level for every 20 anions, which in oxides usually puts it 0.2 to 0.7 eV under the highest, and with nitrogen can put it further. Its conduction edge passes over up to as many empty levels that are spread over fewer than ten atoms.", "run_times": ["r²SCAN and HSE06 on the channel's crystal in our DFT code (8 atoms): 44 s on 16 vCPUs (Intel Xeon).", "melt, quench and vibrations of the glass with PET-MAD, 6 runs (99 atoms): 1,323 to 3,395 s each on 4 vCPUs (AMD EPYC, Intel Xeon).", "r²SCAN relaxation of the glass in our DFT code, 6 runs (99 atoms): 97 to 280 s each on 16 vCPUs (AMD EPYC, Intel Xeon).", "levels of the glass in our DFT code, once with HSE06 and twice with dielectric-dependent PBE0, 6 runs (99 atoms): 339 to 911 s each on 16 vCPUs (AMD EPYC, Intel Xeon).", "melt and quench of the insulator on the channel with PET-MAD, 10 runs (224 atoms): 1,032 to 2,137 s each on 16 vCPUs (AMD EPYC).", "r²SCAN relaxation of the stack in our DFT code, 10 runs (224 atoms): 216 to 838 s each on 16 vCPUs (AMD EPYC, Intel Xeon)."]}